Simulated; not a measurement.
{"formula": "GdBiCuO4", "space_group": "I4mm", "property": "electric field gradients and quadrupole couplings", "method": {"name": "r²SCAN+U+rVV10 (U = 3 eV on Cu)", "program": "dft", "known_error": "In our tests on 74 crystals, none a known magnet or with a U, 83 quadrupole couplings lay typically 10% from the measured ones, but small ones can be far off, and in four salts with nearly degenerate d orbitals Fe's Mössbauer splittings were mostly 1.6 to 3 times too large."}, "notes": ["The gradients are for atoms at rest. Vzz is the tensor's principal value of largest size. A coupling is the size of eQVzz/h, for the isotope's tabulated quadrupole moment Q (Stone, IAEA, INDC(NDS)-0833, 2021, and for Bi arXiv:2503.19488). A site's number counts its element's sites in the structure's order. The gradients are calculated with harder PAW data than usual, which can change the gradients at elements other than Bi by about a tenth.", "Spin–orbit coupling is left out, which can move the gradients at and beside Gd and Bi. In our tests it moved some heavy elements' by next to nothing, and Bi's in Bi₂Se₃ by over half.", "The gradient at Gd is less sure than the known error says: in our tests on three metals, Gd's was 0.4 to 1.6 times the measured one.", "The gradients are those of the magnetic state, whose order, uneven filling of the orbitals or slight distortion can give a site a gradient or an asymmetry that the structure's symmetry forbids. Where it makes a site's atoms differ, the largest is given. An NQR line leaves out the hyperfine field of that order, which would split it.", "The remaining notes are on the crystal's structure and ground state.", "In our tests on ten oxides and oxychlorides of divalent Cu, the gap in r²SCAN with a U missed measured ones by 0.4 eV on average, and was from 1.0 too narrow to 0.4 too wide.", "r²SCAN+U+rVV10 can choose the wrong magnetic order, or give one to a crystal that really has none.", "Where Cu is beyond divalent, the gap and the moments can be false: r²SCAN with a U gave both to LaCuO₃, whose films are paramagnetic metals (Wang et al., arXiv:2504.07369, 2025)."], "caution": "Some of these results are doubtful; see the notes after them.", "values": {"sites": {"Gd": {"Vzz_1e21_V_per_m2": -5.28, "asymmetry": 0.02, "isotope": "155Gd", "quadrupole_coupling_size_MHz": 162, "highest_NQR_line_MHz": 81.1}, "Bi": {"Vzz_1e21_V_per_m2": -11.1, "asymmetry": 0.0, "Vzz_axis": "along c", "isotope": "209Bi", "quadrupole_coupling_size_MHz": 113, "highest_NQR_line_MHz": 18.9}, "Cu": {"Vzz_1e21_V_per_m2": -4.25, "asymmetry": 0.0, "isotope": "63Cu", "quadrupole_coupling_size_MHz": 22.6, "highest_NQR_line_MHz": 11.3}, "O1": {"Vzz_1e21_V_per_m2": 10.7, "asymmetry": 0.44, "isotope": "17O", "quadrupole_coupling_size_MHz": 6.62, "highest_NQR_line_MHz": 1.92}, "O2": {"Vzz_1e21_V_per_m2": -5.39, "asymmetry": 0.9, "isotope": "17O", "quadrupole_coupling_size_MHz": 3.34, "highest_NQR_line_MHz": 0.897}}}, "structure": {"cell": {"a": 3.885, "c": 12.371}, "sites": [["Gd", "2a", 0, 0, 0], ["Bi", "2a", 0, 0, 0.299], ["Cu", "2a", 0, 0, 0.6321], ["O", "4b", 0, 0.5, 0.1206], ["O", "4b", 0, 0.5, 0.3903]], "relaxed_in": "r²SCAN+U+rVV10 (U = 3 eV on Cu)", "starting_structure": "a calculated one, made by putting other elements into a structure from the Materials Project or the Crystallography Open Database and relaxing it with the learned potential PET-OMat"}, "ground_state": {"method": "r²SCAN+U+rVV10", "program": "dft", "energy_above_hull_meV_per_atom": 31, "magnetic_order": "antiferromagnetic"}, "notes_on_the_results": {"notes": ["By Löwdin's projections, Bi's p orbital along the axis of Vzz holds 0.60 electrons, and the two across it 0.55 each on average. These counts move charge from anions to cations, so they compare only between sites with like neighbours, and to about 0.03 electron. In our tests an imbalance of under 0.2 electron followed the gradient poorly.", "Where the asymmetry is near 1, Vzz's sign and axis say little.", "The remaining notes are on the crystal's structure and ground state.", "The electrons with a U may settle in several states, and this is the lowest that a search found in this cell."]}, "run_times": {"this_property": ["r²SCAN+U+rVV10 single point with electric field gradients (14 atoms, 200 k-points, spin-polarised, 800 eV cutoff): 43 s on 16 vCPUs (AMD EPYC).", "r²SCAN+U+rVV10 single point (14 atoms, 200 k-points, spin-polarised): 36 s on 16 vCPUs (AMD EPYC).", "Together these used 21 vCPU-minutes."]}}